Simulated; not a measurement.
{"formula": "Cs4CdSb2", "space_group": "R-3m", "property": "Bader charges", "method": {"name": "r²SCAN+rVV10, with Bader's analysis of the density", "program": "our DFT code", "known_error": "In our tests on over 100 crystals, our DFT code's and VASP's mean charges of an element differed by 0.01 e in the median, and by about 0.3 e at most, in perchlorates, where our DFT code's match a calculation with all the electrons."}, "notes": ["A Bader charge is not an oxidation state: in a salt it's usually smaller, and in an alloy it also counts how the atoms share the space.", "Our own script averages the atoms' charges, and gives any maximum of the density on a bond between two like atoms of a non-metal or metalloid to those atoms.", "The values leave out spin–orbit coupling.", "The remaining notes are on the crystal's structure and ground state.", "Without spin–orbit coupling, a narrow gap in r²SCAN+rVV10 of a compound of Sb, Te, Hg or Tl can be too wide as well as too narrow."], "values": {"mean_charges_e": {"Cs": 0.7, "Cd": -0.16, "Sb": -1.32}, "mean_basin_volumes_Å3": {"Cs": 46.5, "Cd": 38.7, "Sb": 65.6}}, "structure": {"cell": {"a": 6.508, "c": 30.987}, "sites": [["Cs", "6c", 0, 0, 0.2078], ["Cs", "6c", 0, 0, 0.3778], ["Cd", "3a", 0, 0, 0], ["Sb", "6c", 0, 0, 0.0855]], "relaxed_in": "r²SCAN+rVV10", "starting_structure": "a calculated one from the Open Quantum Materials Database"}, "ground_state": {"method": "r²SCAN+rVV10", "program": "our DFT code", "energy_above_hull_meV_per_atom": 0, "magnetic_order": "none"}, "notes_on_the_results": {"notes": ["The basins leave out 6% of the cell, where the density is under 0.001 electrons per bohr³."]}, "run_times": {"this_property": ["Our DFT code, r²SCAN+rVV10 single point with Bader charges (7 atoms, 108 k-points): 27 s on 4 vCPUs (Intel Xeon)."]}}